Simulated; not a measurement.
{"formula": "Zr2FePd9", "space_group": "P4/mmm", "property": "Bader charges", "method": {"name": "r²SCAN, with Bader's analysis of the density", "program": "our DFT code", "known_error": "In our tests on over 100 crystals, our DFT code's and VASP's mean charges of an element differed by 0.01 e in the median, and by about 0.3 e at most, in perchlorates, where our DFT code's match a calculation with all the electrons."}, "notes": ["Sites are numbered by element in the order of the structure's list, and are given only where an element's atoms differ by 0.05 e or more.", "A Bader charge is not an oxidation state: in a salt it's usually smaller, and in an alloy it also counts how the atoms share the space.", "Our own script averages the atoms' charges, and gives any maximum of the density on a bond between two like atoms of a non-metal or metalloid to those atoms.", "Electrons between the atoms, as in an electride, count as an atom's unless the density has a maximum there.", "The remaining notes are on the crystal's structure and ground state.", "r²SCAN can give a metal moments that are too large, or that the real one lacks, and can choose the wrong order."], "structure": {"cell": {"a": 3.965, "c": 11.816}, "sites": [["Zr", "2g", 0, 0, 0.3265], ["Fe", "1a", 0, 0, 0], ["Pd", "1c", 0.5, 0.5, 0], ["Pd", "2e", 0, 0.5, 0.5], ["Pd", "2h", 0.5, 0.5, 0.3312], ["Pd", "4i", 0, 0.5, 0.1613]], "relaxed_in": "r²SCAN", "starting_structure": "a calculated one from the Alexandria database"}, "values": {"mean_charges_e": {"Zr": 1.81, "Fe": 0.83, "Pd": -0.49}, "charges_of_unlike_sites_e": {"Pd1": -0.31, "Pd2": -0.57, "Pd3": -0.58, "Pd4": -0.46}, "mean_basin_volumes_Å3": {"Zr": 12.3, "Fe": 11.3, "Pd": 16.6}}, "ground_state": {"method": "r²SCAN", "program": "our DFT code", "energy_above_hull_meV_per_atom": 0, "magnetic_order": "antiferromagnetic"}, "run_times": {"this_property": ["Our DFT code, r²SCAN single point with Bader charges (24 atoms, 280 k-points, spin-polarised): 67 s on 16 vCPUs (AMD EPYC)."]}}